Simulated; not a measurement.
{"formula": "YSc", "space_group": "C2/m", "property": "Bader charges", "method": {"name": "r²SCAN, with Bader's analysis of the density", "program": "our DFT code", "known_error": "In our tests on over 100 crystals, our DFT code's and VASP's mean charges of an element differed by 0.01 e in the median, and by about 0.3 e at most, in perchlorates, where our DFT code's match a calculation with all the electrons."}, "notes": ["A Bader charge is not an oxidation state: in a salt it's usually smaller, and in an alloy it also counts how the atoms share the space.", "Our own script averages the atoms' charges, and gives any maximum of the density on a bond between two like atoms of a non-metal or metalloid to those atoms.", "Electrons between the atoms, as in an electride, count as an atom's unless the density has a maximum there.", "The remaining notes are on the crystal's structure and ground state.", "r²SCAN can give a metal moments that are too large, or that the real one lacks, and can choose the wrong order."], "caution": "Some of these results are doubtful; see the notes after them.", "structure": {"cell": {"a": 12.41, "b": 3.527, "c": 5.937, "beta": 116.61}, "sites": [["Y", "4i", 0.1159, 0, 0.2977], ["Sc", "4i", 0.3629, 0, 0.1883]], "relaxed_in": "r²SCAN", "starting_structure": "a calculated one from the Alexandria database"}, "values": {"mean_charges_e": {"Y": 0.52, "Sc": null}, "mean_basin_volumes_Å3": {"Y": 26.6, "Sc": 28.6}, "electrons_outside_the_atoms_per_formula_unit": null}, "ground_state": {"method": "r²SCAN", "program": "our DFT code", "energy_above_hull_meV_per_atom": 39, "magnetic_order": "antiferromagnetic", "kind_of_order_is_decided_in_this_method": false}, "notes_on_the_results": {"notes": ["The density has maxima away from the nuclei, whose 0.32 electrons per formula unit belong to no atom.", "Some are so faint that a small change of the density could remove them. Sc has −0.20 e with them and about −0.44 without, so its charge is not settled.", "The basins leave out 5% of the cell, where the density is under 0.001 electrons per bohr³ or belongs to no atom.", "The remaining notes are on the crystal's structure and ground state.", "Another structure of this formula, one from Alexandria in space group Pmma, lies 9 meV per atom below the crystal.", "The magnetic order is undecided, since the lowest states are too close to rank with confidence."]}, "run_times": {"this_property": ["Our DFT code, r²SCAN single point with Bader charges (8 atoms, 960 k-points, spin-polarised): 67 s on 16 vCPUs (AMD EPYC)."]}}